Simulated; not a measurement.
{"step": "SiCl2* → SiCl* + Cl*", "covered_by": "O*, 12 in the cell, or 10.2 a nm²", "face": "CoSi(100)", "about": "Part of a network of reactions for the thermal atomic layer deposition of CoSi on itself. The slab was cut from the crystal at rev-vdW-DF2's lattice (a = 4.419 Å), and is 7.5 Å thick, with its lowest 50% of atoms held and Co and Si outermost. In rev-vdW-DF2 it had the lowest surface energy, by only 1 to 3%, of 29 endings of 6 low-index faces that aren't polar, each in its smallest cell, at chemical potentials midway between those of the film's equilibria with its two neighbouring solids. In rev-vdW-DF2's tests of this slab with Cl, CO and an adatom, a finer k-mesh than the energies' moved an energy of adsorption by up to 0.008 eV (0.5%), a wider cell (where the site was the same) by 0.005 eV (0.3%), and more held layers by 0.01 eV (0.7%), where the percentages are of those energies' mean size. The clean slab has no moment in rev-vdW-DF2, but r²SCAN+rVV10 has a magnetic state that is 20 meV an atom lower, which isn't used.", "method": "Plane-wave PAW DFT in our DFT code. rev-vdW-DF2 made the structures and vibrations, from starts that learned potentials proposed, and r²SCAN+rVV10, optB88-vdW and RPBE are single points on those structures. optB88-vdW is close kin to rev-vdW-DF2, so their agreement shows little. RPBE has no dispersion, so it binds large fragments too weakly, to the slab and to each other. A star marks what is adsorbed. Energies are electronic, with no zero-point energy unless they say so. PET-MAD ran with D3 dispersion. The slab is Co48Si48, with its lowest 48 atoms held, in a cell of 1.17 nm² by 25 Å, with a dipole correction. Its k-mesh is 2×2 shifted for structures and 3×3 for energies, which are extrapolated from a Gaussian smearing of 0.2 eV. Each energy had a search for lower electronic states. rev-vdW-DF2's also tested for a magnet, and the other methods have spin only where it found one. In a bond or a structure the slab's atoms are marked (s) and the layer's (l), and z is from the slab's highest atom under the layer alone. Atoms count as bonded within 1.22 times the sum of their covalent radii plus 0.1 Å, and hollows of different stacking aren't told apart. Wavenumbers are with the slab held still, so by the reduced mass the stretch of a bond to one of its atoms is too low, by up to about half where that atom is much the lighter. The layer is held still too, so the stretch of a heavy atom's bond to one of its light atoms can be several times too low. The layer's copies are spectators, and whatever the equation names is added to them. Every structure has that same count, which stay whole on the slab but are arranged anew, and its energy is taken against the layer alone, as its own search arranged it, which needn't be the lowest way. What is added can squeeze the spectators into the rest of a small cell, which can cost more than on a wide face at this coverage. Only a metal atom that is added, bare or in a complex, may bond to spectators, and not if one of its ligands is their like. Any other bond to one counts as another species, and so as another step. Whether such a layer would form, or last at a process's temperature, isn't tested here. Each reactant and product is at its lowest found, in a cell of its own with the whole layer.", "the_layer_alone_in_rev-vdW-DF2": {"copies_by_their_bonds": {"O to 1 Co and 2 Si": 6, "O to 2 Co and 1 Si": 4, "O to 2 Si": 1, "O to 1 Co and 1 Si": 1}, "copies_under_a_slab_atom": 1, "it_rebuilds_the_face": "It moves atoms of the slab by up to about 1.8 Å."}, "search": "The learned potential PET-MAD began 18 scans and 40 guesses with the bonds half made, tried tops in 64 further arrangements of the spectators, and refined the lowest. A further search put DFT's top on the clean face among the spectators. DFT tried only the lowest few paths, and a lower one may exist. Moves between sites, of the spectators too, are taken to be faster than the step.", "known_errors": ["Against 15 barriers of small molecules on Ru, Rh, Ir and NiAl, derived from measurements (three are those of functionals that match molecular beams, one of them RPBE), the mean absolute error was 0.41 eV (46% of the mean size) in rev-vdW-DF2, 0.50 (55%) in r²SCAN+rVV10, 0.35 (39%) in optB88-vdW and 0.16 (18%) in RPBE. On average rev-vdW-DF2 put the 7 from the gas 0.56 eV (77%) too low, the 5 splittings on the surface 0.29 eV (31%) too low and the 3 recombinations 0.28 eV (22%) too high. In rev-vdW-DF2, 29 differences between them of over 0.2 eV (0.87 on average) were 58% off, and 86% had the right sign. So rev-vdW-DF2 missed our pass mark (0.2 eV and 25%, with differences under 50% off and 85% right in sign). RPBE met it. Trends between faces are barely tested. No measured case had a halogen, a precursor or a large ligand, or was on Mo or a silicide.", "That check is of clean faces. Among spectators only two values were checked, water's binding among O on Ru and CO's barrier to burning among O on Rh (with 0.44 of a layer, against the measured 0.5), and the mean absolute error was 0.18 eV (20% of the mean size) in rev-vdW-DF2, 0.33 (37%) in r²SCAN+rVV10, 0.18 (21%) in optB88-vdW and 0.27 (30%) in RPBE. These are too few for a pass.", "A lower arrangement may exist. A fragment that is no step's reactant has seldom had such a start.", "Of 161 random states and tops on covered faces, a search twice as long from another seed found one lower by over 0.1 eV for 29 (18%), by 1.12 eV at most, and only a higher one for 25. It found one for 1 of the 2 that had none.", "In 14 random cases with no spin in the narrower cells, VASP's r²SCAN+rVV10 gave the saddles' heights over their two ends within 0.008 eV of this program's on average (1.0% of their mean size), and 0.04 eV at worst."], "outcome": "The top is a saddle that was converged on DFT's forces, with a negative curvature along its mode. DFT relaxations from its two sides gave the structures before and after it. Those could stop at 0.05 eV/Å, so either may be a shelf and no true minimum.", "top_above_the_reactants_eV": {"covered": {"rev-vdW-DF2": 0.0, "r²SCAN+rVV10": 0.01, "optB88-vdW": -0.01, "RPBE": -0.01, "range": "0.02 eV, of values near zero (0.02 eV without RPBE)"}, "clean": {"rev-vdW-DF2": 0.23, "r²SCAN+rVV10": 0.23, "optB88-vdW": 0.22, "RPBE": 0.19}}, "top_above_the_free_molecule_eV": {"covered": {"rev-vdW-DF2": -2.31, "r²SCAN+rVV10": -2.74, "optB88-vdW": -2.28, "RPBE": -1.19, "range": "1.55 eV, 73% of their mean size (0.46 eV without RPBE)", "signs": "agree"}, "clean": {"rev-vdW-DF2": -2.19, "r²SCAN+rVV10": -2.66, "optB88-vdW": -2.07, "RPBE": -1.36}}, "top_above_the_products_eV": {"covered": {"rev-vdW-DF2": 0.1, "r²SCAN+rVV10": 0.09, "optB88-vdW": 0.13, "RPBE": 0.25, "range": "0.16 eV, 112% of their mean size (0.04 eV without RPBE)"}, "clean": {"rev-vdW-DF2": 0.29, "r²SCAN+rVV10": 0.22, "optB88-vdW": 0.28, "RPBE": 0.2}}, "reaction_energy_eV": {"covered": {"rev-vdW-DF2": -0.09, "r²SCAN+rVV10": -0.08, "optB88-vdW": -0.14, "RPBE": -0.26, "range": "0.18 eV, 126% of their mean size (0.06 eV without RPBE)", "signs": "agree"}, "clean": {"rev-vdW-DF2": -0.06, "r²SCAN+rVV10": 0.01, "optB88-vdW": -0.06, "RPBE": -0.01}}, "rise_of_the_top_from_the_clean_face_eV": {"rev-vdW-DF2": -0.12, "optB88-vdW": -0.21, "RPBE": 0.17, "range": "0.38 eV, 228% of their mean size (0.09 eV without RPBE)", "signs": "differ, but only by RPBE's"}, "rates": {"about": "By transition-state theory, at kT/h over the highest in free energy of the top and the two sides, with no tunnelling, diffusion or count of equivalent paths. Where two fragments meet, a constant is per site, and is to be multiplied by both coverages. The adsorbate's atoms vibrate harmonically on a rigid slab, with imaginary modes and those under 50 cm⁻¹ raised to that, which understates the entropy of what is loosely bound. They leave out the layer's own vibrations and the entropy of its arrangements.", "°C": [200, 300, 400], "forward": {"rev-vdW-DF2_zero_point_change_to_the_top_eV": -0.01, "rev-vdW-DF2_prefactor_over_the_top_at_300_°C_per_s": "2.6e+12", "log10_rate_constant_per_s": {"rev-vdW-DF2": [12.4, 12.4, 12.4], "r²SCAN+rVV10": [12.4, 12.4, 12.4], "optB88-vdW": [12.5, 12.5, 12.5], "RPBE": [12.6, 12.5, 12.5], "range": [0.2, 0.1, 0.1], "range_without_RPBE": [0.1, 0.1, 0.1]}}, "backward": {"rev-vdW-DF2_zero_point_change_to_the_top_eV": -0.01, "rev-vdW-DF2_prefactor_over_the_top_at_300_°C_per_s": "1.4e+12", "log10_rate_constant_per_s": {"rev-vdW-DF2": [11.2, 11.4, 11.5], "r²SCAN+rVV10": [11.3, 11.4, 11.6], "optB88-vdW": [10.9, 11.1, 11.3], "RPBE": [9.5, 10.0, 10.3], "range": [1.8, 1.4, 1.3], "range_without_RPBE": [0.4, 0.3, 0.3]}}, "from_the_gas": {"about": "Of an ideal gas that is trapped at every collision, and then either leaves or takes this step, on 15 sites a nm². It assumes a free way to where the path begins, which may be a ready hole in the layer, so the real chance may be orders of magnitude lower.", "collisions_per_site_and_s_at_10_Pa": [8100.0, 7400.0, 6800.0], "log10_chance_per_collision_if_the_way_in_is_free": {"rev-vdW-DF2": [0.0, 0.0, 0.0], "r²SCAN+rVV10": [0.0, 0.0, 0.0], "optB88-vdW": [0.0, 0.0, 0.0], "RPBE": [0.0, 0.0, 0.0], "range": [0.0, 0.0, 0.0], "range_without_RPBE": [0.0, 0.0, 0.0]}}}, "in_rev-vdW-DF2": {"apart": {"SiCl2*": "Cl to 1 Si; Si to 3 Co and 1 Si", "Cl*": "Cl to 1 Si", "SiCl*": "Si to 3 Co and 1 Si"}, "along_the_path": {"before": {"eV_against_the_top_on_the_structures_mesh": 0.0, "parting_Cl1–Si2_Å": 2.4, "bonded": "Cl to 1 Si; Si to 3 Co and 1 Si"}, "top": {"eV_against_the_top_on_the_structures_mesh": 0.0, "parting_Cl1–Si2_Å": 2.61, "bonded": "Cl to 1 Si; Si to 3 Co and 1 Si"}, "after": {"eV_against_the_top_on_the_structures_mesh": -0.05, "parting_Cl1–Si2_Å": 3.37, "bonded": "Cl to 1 Si; Si to 3 Co and 1 Si"}}, "at_the_top": {"bonds_to_the_slab_Å": {"Cl1–Si(s)": [2.19], "Si2–Co(s)": [2.17, 2.26, 2.62], "Si2–Si(s)": [2.77]}, "own_bonds_Å": {"Cl1–Si2": 2.61, "Si2–Cl3": 2.06}, "bader_charge_e": -0.14, "bader_charges_e": {"Cl1": -0.65, "Si2": 1.18, "Cl3": -0.67}, "work_function_eV": {"the_layer_alone": 5.96, "with_it": 5.86}, "moment_of_the_cell_μB": {"the_layer_alone": 3.91, "with_it": 4.78}, "wavenumbers_cm-1": "14 58 110 138 145 205 232 289 563", "sum_of_the_atoms_moments_without_their_signs_μB": {"about": "Some moments are opposed, so a change in the cell's moment may be one of their order.", "the_layer_alone": 6.4, "with_it": 6.4}, "to_the_nearest_spectators_Å": ["Cl1–O(l) 2.87", "Si2–O(l) 2.92", "Si2–O(l) 3.33"], "structure_Å": "Cl1 0.00 0.00 0.47; Si2 -1.72 -1.80 -0.30; Cl3 -1.51 -2.62 1.58; Si(s) 0.64 0.44 -1.57; Co(s) -1.43 -1.67 -2.44; Si(s) -3.79 -3.53 -0.95; Co(s) -0.67 -3.93 -1.41; Co(s) -3.66 -1.27 -1.33; O(l) -2.05 1.53 -0.83; O(l) -2.43 -4.59 -0.79; O(l) -4.54 -3.35 0.55"}}, "doubts": ["The barrier to getting through the layer from the gas has no estimate here, and may be what limits this step.", "Some of these results are doubtful; see the notes after them."], "notes_on_the_results": {"doubts": ["SiCl2*, with the layer, moves an atom of the slab by about 2.31 Å, so it doesn't simply lie on the face as that was cut.", "SiCl2* has a moment, but r²SCAN+rVV10 would make the whole slab a magnet. So that method ran without spin, and its energy includes rev-vdW-DF2's change with spin, of -0.18 eV.", "Cl*, with the layer, moves an atom of the slab by about 2.34 Å, so it doesn't simply lie on the face as that was cut.", "Cl* has a moment, but r²SCAN+rVV10 would make the whole slab a magnet. So that method ran without spin, and its energy includes rev-vdW-DF2's change with spin, of -0.17 eV.", "SiCl*, with the layer, moves an atom of the slab by about 2.32 Å, so it doesn't simply lie on the face as that was cut.", "SiCl* has a moment, but r²SCAN+rVV10 would make the whole slab a magnet. So that method ran without spin, and its energy includes rev-vdW-DF2's change with spin, of -0.14 eV.", "In rev-vdW-DF2 1 of 6 starts of SiCl* didn't stay as they were. The lowest of those moved an atom of the surface by 2.4 Å, 2.74 eV above the given state.", "On a rigid slab the saddle has no imaginary mode, so its lowest one is left out of the rates.", "The top, with the layer, moves an atom of the slab by about 2.3 Å, so it doesn't simply lie on the face as that was cut.", "The top has a moment, but r²SCAN+rVV10 would make the whole slab a magnet. So that method ran without spin, and its energy includes rev-vdW-DF2's change with spin, of -0.18 eV.", "The top is taken against the reactant's rearranged layer too.", "The layer alone has a moment, but r²SCAN+rVV10 would make the whole slab a magnet. So that method ran without spin, and its energy includes rev-vdW-DF2's change with spin, of -0.13 eV."]}, "run_times": ["a search for a fragment's layers with the learned potential PET-MAD (124 atoms): 7,190 s on 16 vCPUs (AMD EPYC).", "anneals by molecular dynamics, and relaxations with a learned potential, and not DFT (108 atoms): 140 s on one shared H100.", "relaxations with a learned potential, and not DFT (108 atoms): 3 s on one shared H100.", "rev-vdW-DF2 relaxation of a slab in our DFT code, 6 runs (108 atoms): 75 to 638 s each on 16 vCPUs (AMD EPYC).", "rev-vdW-DF2 single point on a slab in our DFT code, with a search for lower electronic states, 8 runs (108 to 111 atoms): 49 to 1,426 s each on 16 vCPUs (AMD EPYC, Intel Xeon).", "a search for a fragment's poses with the learned potential PET-MAD (99 atoms): 588 s on 16 vCPUs (AMD EPYC).", "a search for a step's saddles with the learned potential PET-MAD, 3 runs (99 to 111 atoms): 1,415 to 1,990 s each on 16 vCPUs (AMD EPYC, Intel Xeon).", "a search for a fragment's poses among spectators with the learned potential PET-MAD (111 atoms): 812 s on 16 vCPUs (Intel Xeon).", "rev-vdW-DF2 search for a saddle and its ends in our DFT code, with the learned potential PET-MAD choosing the steps, 4 runs (111 atoms): 288 to 3,329 s each on 16 vCPUs (AMD EPYC, Intel Xeon).", "rev-vdW-DF2 single point on a slab in our DFT code, with a search for lower electronic states, 3 runs (108 to 111 atoms): 577 to 1,393 s each on 32 vCPUs (AMD EPYC, Intel Xeon).", "r²SCAN+rVV10 single point on a slab in our DFT code, with a search for lower electronic states, 4 runs (108 to 111 atoms): 196 to 482 s each on 16 vCPUs (AMD EPYC, Intel Xeon).", "optB88-vdW single point on a slab in our DFT code, with a search for lower electronic states, 4 runs (108 to 111 atoms): 785 to 1,132 s each on 32 vCPUs (Intel Xeon).", "RPBE single point on a slab in our DFT code, with a search for lower electronic states, 4 runs (108 to 111 atoms): 309 to 856 s each on 32 vCPUs (AMD EPYC, Intel Xeon).", "rev-vdW-DF2 force constants of an adsorbate by finite differences in our DFT code, 2 runs (111 atoms): 215 to 1,644 s each on 16 vCPUs (AMD EPYC, Intel Xeon)."]}